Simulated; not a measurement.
{"formula": "Dy3CuSiS7", "space_group": "P6_3", "property": "electric field gradients and quadrupole couplings", "method": {"name": "r²SCAN", "program": "our DFT code", "known_error": "In our tests on 74 crystals, 83 quadrupole couplings of various elements lay typically 10% from the measured ones, and within 25% four times in five, though small ones can be far off."}, "notes": ["The gradients are for atoms at rest. Vzz is the tensor's principal value of largest size. A coupling is the size of eQVzz/h, for the isotope's tabulated quadrupole moment Q (Stone, IAEA, INDC(NDS)-0833, 2021). A site's number counts its element's sites in the structure's order.", "Any hyperfine field from the 4f moments of Dy is left out.", "The remaining notes are on the crystal's structure and ground state.", "Dy is calculated as trivalent, with its 4f electrons held in the core, so their moment and levels are left out. Its PAW file is pslibrary's, regenerated with an added f projector that was set by agreement with VASP.", "r²SCAN puts Cu's and Ag's filled d levels too high, so such a compound's gap is typically 0.6 to 1.1 eV too narrow, and can close."], "caution": "Some of these results are doubtful; see the notes after them.", "structure": {"cell": {"a": 9.862, "c": 5.689}, "sites": [["Dy", "6c", 0.1291, 0.3574, 0], ["Cu", "2a", 0, 0, 0.4563], ["Si", "2b", "1/3", "2/3", 0.5892], ["S", "2b", "1/3", "2/3", 0.2201], ["S", "6c", 0.0943, 0.257, 0.4721], ["S", "6c", 0.1067, 0.5833, 0.7378]], "relaxed_in": "r²SCAN", "starting_structure": "a calculated one from the Materials Project"}, "values": {"sites": {"Dy": {"Vzz_1e21_V_per_m2": null}, "Cu": {"Vzz_1e21_V_per_m2": 9.2, "asymmetry": 0.0, "Vzz_axis": "along c", "isotope": "63Cu", "quadrupole_coupling_size_MHz": 49.0, "highest_NQR_line_MHz": 24.5}, "Si": {"Vzz_1e21_V_per_m2": -0.91, "asymmetry": 0.0}, "S1": {"Vzz_1e21_V_per_m2": 9.28, "asymmetry": 0.0, "isotope": "33S", "quadrupole_coupling_size_MHz": 15.6, "highest_NQR_line_MHz": 7.79}, "S2": {"Vzz_1e21_V_per_m2": -2.52, "asymmetry": 0.98, "isotope": "33S", "quadrupole_coupling_size_MHz": 4.23, "highest_NQR_line_MHz": 2.43}, "S3": {"Vzz_1e21_V_per_m2": 9.71, "asymmetry": 0.14, "isotope": "33S", "quadrupole_coupling_size_MHz": 16.3, "highest_NQR_line_MHz": 8.18}}}, "ground_state": {"method": "r²SCAN", "program": "our DFT code", "energy_above_hull_meV_per_atom": 0, "magnetic_order_without_4f_moments": "none"}, "notes_on_the_results": {"notes": ["In 10²¹ V/m², Vzz comes out as −10.9 (asymmetry 0.75) at Dy. That isn't given as a value, since the 4f electrons are frozen as a round shell, which leaves out their own gradient.", "By Löwdin's projections, Cu's d orbitals hold 9.74 electrons, and dxy + dx²−y² − (dxz + dyz)/2 − dz² is −0.10, with z along the axis of Vzz. These counts move charge from anions to cations, so they compare only between sites with like neighbours, and to about 0.03 electron. A positive imbalance makes Vzz more positive, but uneven p orbitals, which aren't counted, often outweigh it.", "Where the asymmetry is near 1, Vzz's sign and axis say little."]}, "run_times": {"this_property": ["Our DFT code, r²SCAN single point with electric field gradients (24 atoms, 112 k-points): 13 s on 16 vCPUs (AMD EPYC).", "Our DFT code, r²SCAN single point (24 atoms, 112 k-points): 23 s on 16 vCPUs (AMD EPYC).", "Together these used 9.6 vCPU-minutes."]}}